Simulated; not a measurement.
{"formula": "ThV4O12", "space_group": "I4_1/acd", "property": "spin–orbit splittings at the band edges", "method": {"name": "r²SCAN with spin–orbit coupling", "program": "dft", "known_error": "In our tests on 11 semiconductors with no atom heavier than tellurium, r²SCAN's split-off energies were typically 5% under the measured ones (in Carrier and Wei, arXiv:cond-mat/0403409), while its gaps are usually too narrow, and its spin splittings have had only one test against measurement (Sakano et al., arXiv:1205.3005)."}, "notes": ["The bands, and so the gap, were made self-consistent with spin–orbit coupling, with no atom moved.", "The crystal has an inversion, which with time reversal keeps every level twofold, so no band's spins are split.", "Coordinates of k are in the reciprocal axes of the conventional cell.", "The remaining notes are on the crystal's structure and ground state.", "In our tests on thirteen oxides of pentavalent V, the gap in r²SCAN was from 13% narrower than the measured one to 30% wider, and more often wider."], "values": {"r²SCAN_gap_without_the_coupling_eV": 3.12, "r²SCAN_gap_with_the_coupling_eV": 3.11, "valence_top_at": "Γ", "conduction_bottom_at": "near k = (0.31, 0, 0.52)", "valence_spin_splitting_meV": 0, "valence_spin_splitting_coefficient_α_eV_Å": 0, "conduction_spin_splitting_meV": 0, "conduction_spin_splitting_coefficient_α_eV_Å": 0}, "structure": {"origin_choice": 2, "cell": {"a": 8.612, "c": 29.056}, "sites": [["Th", "8b", 0, 0.25, 0.125], ["V", "32g", 0.1413, 0.108, 0.45], ["O", "16d", 0, 0.25, 0.2865], ["O", "16e", 0.3153, 0, 0.25], ["O", "32g", 0.0596, 0.0543, 0.0692], ["O", "32g", 0.0708, 0.0062, 0.6601]], "relaxed_in": "r²SCAN", "starting_structure": "a calculated one from the Materials Project"}, "ground_state": {"method": "r²SCAN", "program": "dft", "energy_above_hull_meV_per_atom": 0, "magnetic_order": "none"}, "notes_on_the_results": {"notes": ["Without the coupling, neither edge is a threefold level that lies clear of the other bands, so no split-off energy is given.", "The remaining notes are on the crystal's structure and ground state.", "The crystal's relaxation began in space group I4_1/a with 68 atoms in the primitive cell, and ended within 0.03 Å of the higher symmetry of space group I4_1/acd."]}, "run_times": {"this_property": ["r²SCAN+SOC single point with band energies (68 atoms, 9 k-points, with a search for the band edges over many further k-points): 68 s on 16 vCPUs (AMD EPYC)."]}}